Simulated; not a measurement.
{"material": "amorphous AlN", "defect": "B in place of Al", "method": "These results are calculated by density functional theory, in the hybrid HSE06 unless a key names another functional. The film is modelled by 6 periodic cells, with no surface, which were chosen from 12 for a low energy and a wide gap. First the learned potential PET-MAD-S 1.6 quenched them from the melt at about 100 K/ps, with springs to keep hot anions from pairing. r²SCAN then aged each by keeping whichever of over 100 local disturbances lowered it, and r²SCAN+rVV10 relaxed it to zero stress. Plain r²SCAN then relaxed its atoms once more. Each site is a random Al atom of a cell. The film only relaxes about the defect, and isn't melted or annealed with it, so an impurity that was there during growth may be bonded otherwise. Our plane-wave PAW DFT code relaxed each charge at fixed volume and spin, first in r²SCAN (500 eV) from distorted starts and from the neighbouring charges' structures, and then in HSE06 (450 eV) from the best of those, at the k-point (¼, ¼, ¼), with Γ too for the band edges. Spin–orbit coupling and zero-point motion are left out. Charged cells have Kumagai and Oba's correction, and vertical levels that of Gake et al., both in our own code, with the film's dielectric constants from perturbation theory in r²SCAN, at Γ in one to three of its cells.", "known_error": "In our tests, mostly on vacancies, H and main-group guests in oxides and nitrides, a site's thermodynamic level in HSE06 moved by 0.05 eV in VASP at the same structures (root mean square), by 0.2 in a cell four times as large, and by 0.2 with 60% more starts, which moved a mean of six sites by 0.1. Most hardly moved, and a few by 1 eV or more. Those starts moved HSE06's vertical levels by 0.4 eV, and formation energies in both HSE06 and r²SCAN by 0.2, apart from two sites in Si₃N₄. Where we compared them, HSE06's gaps of such cells lay from about 1.5 eV under measured ones (SiO₂ and AlN) to about 1 over (Nb₂O₅), so whether a level near an edge is in a real film's gap isn't settled.", "check_against_measurements": "We found no measured level of an identified defect in an amorphous nitride. In HSE06, eleven vertical levels in amorphous oxides were 0.9 eV from measured absorption, photoemission and detrapping energies (root mean square), which misses our bar of 0.6, though an absorption also has the attraction that these leave out. The error in a change was 1.2 eV, against 2.1 for predicting none. HSE06's thermodynamic levels in two silicate glasses failed against redox potentials in melts: under 80% of pairs were in order, and changes were worse than predicting none. A melt compensates each charge and these cells don't, and the errors follow the defect's charge, by about 1 eV for each unit.", "definitions": "A level is the Fermi level at which two relaxed charges are equal in energy, whatever barrier lies between them. A vertical level keeps the atoms of its first charge, and has no attraction between electron and hole. Each method's edges are its own highest filled and lowest empty levels of the same cell with nothing added. They can be tail states, and they and the film's own traps can lie on the miscoordinated atoms that a fast quench leaves. U is the level at which a charge gains an electron less that at which it loses one. It is given only at sites where every carrier is on or beside the defect, and the spin on the B changes in both steps with no bond between anions made or broken, so its mean needn't be the difference of the mean levels. A carrier counts as spread if under about half of it lies in a sphere of 15 atoms' volume. So small a cell can't hold a shallow, hydrogen-like state. A state with no unpaired electron is spin-restricted. Each method has its own state of each charge, which is the lowest that it found, except that one with a spread carrier has to be 0.7 eV lower to count, and one with a carrier trapped elsewhere 0.5 eV. Charges that weren't tried can be lower, as the film itself can trap further carriers. A bond is any contact within 0.45 Å of the covalent radii's sum that no third atom bridges at over 80°. Formation energies have the Fermi level at the method's own valence edge, and exchange atoms with α-rhombohedral B and fcc Al. They leave out what the glass itself gained, where undoing the defect shows a gain. If the B held all the change, its formal valence would be the charge plus 3. An atom's spin or share is that in its Voronoi cell.", "charges_tried": ["+1", "0", "−1"], "site": "2 of 6", "place_angstrom": [6.83, 9.28, 5.99], "bonds_of_the_Al_that_was_there_in_r2scan": "N at 1.80, N at 1.92, N at 1.96, N at 2.01 Å", "the_host_cells_atoms_by_number_of_bonds_in_r2scan": {"Al": {"4": 53, "5": 1}, "N": {"3": 3, "4": 47, "5": 4}}, "structure_before_relaxing_made_from_the_r2scan_host": {"lattice_angstrom": [[10.742, 0.172, 0.075], [0.171, 10.471, 0.019], [0.075, 0.019, 10.5]], "positions_angstrom": {"Al1": [9.69, 9.72, 7.01], "Al2": [7.96, 9.55, 8.85], "Al3": [1.44, 8.72, 1.85], "Al4": [10.16, 3.33, 4.6], "Al5": [1.28, 1.57, 2.38], "Al6": [2.78, 4.2, 3.59], "Al7": [10.4, 0.65, 5.07], "Al8": [3.72, 4.51, 6.25], "Al9": [6.94, 7.58, 0.32], "Al10": [4.84, 2.05, 5.24], "Al11": [8.0, 5.12, 9.97], "Al12": [9.15, 7.67, 5.15], "Al13": [3.3, 7.26, 6.69], "Al14": [6.4, 3.87, 7.47], "Al15": [8.23, 5.8, 2.76], "Al16": [6.17, 9.57, 2.76], "Al17": [10.28, 2.61, 10.4], "Al18": [5.05, 0.64, 0.09], "Al19": [1.23, 2.84, 7.43], "Al20": [0.98, 8.17, 5.29], "Al21": [10.29, 7.04, 7.98], "Al22": [7.89, 0.33, 0.85], "Al23": [9.66, 4.16, 7.92], "Al24": [7.35, 6.65, 7.87], "Al25": [6.03, 6.6, 5.17], "Al26": [0.75, 3.98, 2.06], "Al27": [9.0, 8.18, 1.91], "Al28": [2.38, 1.64, 5.2], "Al29": [8.74, 3.0, 1.98], "Al30": [2.7, 0.1, 10.37], "Al31": [10.61, 9.78, 9.91], "Al32": [7.98, 2.14, 9.49], "Al33": [5.94, 2.25, 2.35], "Al34": [1.61, 10.34, 7.5], "Al35": [5.25, 5.43, 2.08], "Al36": [3.67, 3.27, 0.72], "Al37": [10.5, 6.81, 0.25], "Al38": [5.08, 8.67, 8.66], "Al39": [6.81, 4.18, 4.36], "Al40": [0.39, 6.34, 3.15], "Al41": [6.09, 0.75, 7.74], "Al42": [3.8, 10.45, 2.84], "Al43": [4.26, 8.19, 0.99], "Al44": [1.86, 4.78, 9.13], "Al45": [0.87, 5.23, 5.67], "Al46": [8.82, 1.64, 6.78], "Al47": [7.56, 1.15, 4.05], "Al48": [3.49, 7.35, 3.75], "Al49": [4.03, 9.53, 5.79], "Al50": [2.53, 5.95, 1.22], "Al51": [3.65, 2.29, 8.17], "Al52": [4.74, 5.85, 9.6], "Al53": [2.29, 7.85, 9.4], "N54": [0.79, 4.61, 3.87], "N55": [3.53, 5.72, 2.81], "N56": [0.39, 3.41, 9.02], "N57": [9.34, 7.14, 3.39], "N58": [7.48, 7.48, 6.11], "N59": [5.32, 9.75, 7.14], "N60": [4.55, 7.74, 5.32], "N61": [1.57, 7.81, 3.53], "N62": [0.93, 6.51, 9.1], "N63": [2.83, 3.93, 7.79], "N64": [2.39, 3.09, 2.1], "N65": [3.68, 1.76, 9.99], "N66": [10.7, 3.88, 6.39], "N67": [8.13, 2.98, 7.82], "N68": [7.93, 10.48, 7.16], "N69": [1.64, 9.71, 9.27], "N70": [3.88, 7.24, 8.48], "N71": [10.51, 8.65, 0.97], "N72": [5.34, 3.69, 1.46], "N73": [2.52, 7.71, 0.72], "N74": [2.37, 1.4, 7.1], "N75": [3.26, 4.91, 10.36], "N76": [5.11, 0.66, 1.93], "N77": [10.51, 0.79, 7.04], "N78": [9.68, 8.77, 8.57], "N79": [5.3, 2.29, 7.2], "N80": [2.29, 8.91, 6.43], "N81": [6.5, 5.85, 3.45], "N82": [7.02, 9.94, 4.32], "N83": [5.84, 4.86, 5.97], "N84": [10.11, 9.33, 5.25], "N85": [6.37, 5.2, 8.84], "N86": [0.86, 1.57, 4.19], "N87": [4.47, 8.69, 2.73], "N88": [8.46, 3.47, 0.13], "N89": [6.22, 2.47, 4.19], "N90": [2.58, 5.88, 5.79], "N91": [8.96, 5.8, 8.41], "N92": [6.87, 8.1, 9.02], "N93": [9.37, 0.86, 10.11], "N94": [3.4, 3.2, 4.99], "N95": [10.62, 6.93, 6.13], "N96": [10.56, 2.64, 1.69], "N97": [3.75, 0.51, 4.64], "N98": [8.46, 6.46, 0.81], "N99": [8.97, 1.82, 4.99], "N100": [5.36, 6.72, 0.66], "N101": [0.66, 5.66, 1.41], "N102": [6.74, 0.72, 9.64], "N103": [7.73, 1.5, 2.19], "N104": [7.48, 9.09, 1.38], "N105": [2.2, 10.48, 1.74], "N106": [8.65, 4.13, 3.47], "N107": [4.48, 9.54, 10.19], "B108": [6.83, 9.28, 5.99]}}, "gap_in_hse06_ev": 3.49, "gap_in_r2scan_ev": 2.74, "levels": [{"charges": "+1/0", "above_valence_edge_in_hse06_ev": 0.57, "below_conduction_edge_in_hse06_ev": 2.91, "above_valence_edge_in_r2scan_ev": 0.04, "notes_on_hse06": ["Here a carrier lies mainly on the film's atoms beyond the defect's first neighbours at charge +1, in a trap that the film has anyway or that the defect made."]}, {"charges": "0/−1", "above_valence_edge_in_hse06_ev": 3.33, "below_conduction_edge_in_hse06_ev": 0.16, "above_valence_edge_in_r2scan_ev": 2.71, "notes_on_hse06": ["Here a carrier lies mainly on the film's atoms beyond the defect's first neighbours at charge −1, in a trap that the film has anyway or that the defect made."]}], "states_in_hse06": [{"charge": "+1", "unpaired_electrons": 1, "carriers": "some trapped elsewhere in the film", "lowest_of_the_charges_tried_at_fermi_levels": "below 0.57 eV", "formation_energy_in_r2scan_ev": 1.59, "correction_included_in_hse06_ev": 0.13, "bonds_of_the_added_B": "N at 1.39, N at 1.53, N at 1.59 Å", "atoms_with_most_spin": [{"atom": "N72", "spin": 0.84, "from_the_added_atom_angstrom": 6.5, "bonds": "Al at 1.86, Al at 1.94, Al at 1.96 Å"}], "unpaired_electrons_tried_in_either_method": [1], "starts": {"HSE06": 3, "r²SCAN": 11}, "largest_force_ev_per_angstrom": 0.01, "relaxed_positions_of_atoms_that_moved_over_0.15_angstrom": {"Al1": [9.82, 9.8, 6.96], "Al2": [7.73, 8.78, 7.79], "Al8": [3.29, 4.44, 6.34], "Al12": [9.24, 7.84, 5.05], "Al19": [1.1, 2.68, 7.45], "Al22": [7.78, 0.33, 0.68], "Al24": [7.11, 6.15, 7.84], "Al25": [6.2, 6.83, 5.17], "Al31": [10.47, 9.76, 9.81], "Al35": [5.27, 5.56, 2.16], "Al39": [7.05, 4.32, 4.46], "Al47": [7.62, 1.29, 4.0], "Al49": [4.2, 9.53, 5.85], "N58": [7.57, 8.09, 5.93], "N59": [5.19, 9.83, 7.36], "N63": [2.72, 3.83, 7.88], "N68": [7.9, 10.44, 6.81], "N78": [9.56, 8.73, 8.39], "N83": [6.61, 5.19, 6.2], "N84": [10.25, 9.42, 5.2], "N85": [6.26, 4.92, 9.01], "N89": [6.28, 2.64, 4.21], "N92": [6.72, 7.77, 8.85], "N102": [6.65, 0.91, 9.66], "B108": [7.4, 9.57, 5.57]}}, {"charge": "0", "unpaired_electrons": 0, "lowest_of_the_charges_tried_at_fermi_levels": "above 0.57 eV and below 3.33 eV", "formation_energy_in_r2scan_ev": 1.63, "bonds_of_the_added_B": "N at 1.39, N at 1.53, N at 1.59 Å", "unpaired_electrons_tried_in_either_method": [0], "starts": {"HSE06": 1, "r²SCAN": 9}, "largest_force_ev_per_angstrom": 0.031, "relaxed_positions_of_atoms_that_moved_over_0.15_angstrom": {"Al1": [9.82, 9.8, 6.96], "Al2": [7.73, 8.79, 7.79], "Al8": [3.28, 4.44, 6.33], "Al12": [9.24, 7.84, 5.05], "Al19": [1.11, 2.69, 7.45], "Al22": [7.78, 0.34, 0.68], "Al24": [7.11, 6.15, 7.83], "Al25": [6.19, 6.82, 5.15], "Al31": [10.47, 9.76, 9.81], "Al39": [7.04, 4.32, 4.45], "Al47": [7.61, 1.3, 3.99], "Al49": [4.2, 9.52, 5.85], "N58": [7.57, 8.09, 5.93], "N59": [5.19, 9.82, 7.36], "N63": [2.72, 3.83, 7.88], "N68": [7.9, 10.44, 6.81], "N78": [9.57, 8.72, 8.39], "N83": [6.62, 5.19, 6.19], "N84": [10.25, 9.41, 5.2], "N85": [6.27, 4.93, 8.98], "N89": [6.29, 2.63, 4.23], "N90": [2.45, 5.92, 5.86], "N92": [6.72, 7.77, 8.86], "N102": [6.66, 0.9, 9.65], "B108": [7.4, 9.57, 5.57]}}, {"charge": "−1", "unpaired_electrons": 1, "carriers": "some trapped elsewhere in the film", "lowest_of_the_charges_tried_at_fermi_levels": "above 3.33 eV", "formation_energy_in_r2scan_ev": 4.34, "correction_included_in_hse06_ev": 0.23, "bonds_of_the_added_B": "N at 1.39, N at 1.52, N at 1.59 Å", "atoms_with_most_spin": [{"atom": "Al8", "spin": 0.44, "from_the_added_atom_angstrom": 6.4, "bonds": "N at 1.81, N at 1.83, N at 1.86 Å"}, {"atom": "N83", "spin": 0.1, "from_the_added_atom_angstrom": 4.4, "bonds": "Al at 1.93, Al at 1.94, Al at 1.96, Al at 1.97 Å"}], "unpaired_electrons_tried_in_either_method": [1], "starts": {"HSE06": 2, "r²SCAN": 17}, "largest_force_ev_per_angstrom": 0.011, "relaxed_positions_of_atoms_that_moved_over_0.15_angstrom": {"Al1": [9.82, 9.79, 6.96], "Al2": [7.72, 8.8, 7.78], "Al8": [3.48, 4.53, 6.39], "Al12": [9.26, 7.82, 5.06], "Al19": [1.13, 2.72, 7.44], "Al22": [7.78, 0.34, 0.68], "Al24": [7.18, 6.15, 7.83], "Al25": [6.23, 6.8, 5.16], "Al31": [10.48, 9.75, 9.81], "Al39": [7.1, 4.32, 4.46], "Al47": [7.61, 1.3, 3.99], "Al49": [4.21, 9.52, 5.86], "N58": [7.59, 8.11, 5.92], "N59": [5.23, 9.8, 7.36], "N63": [2.65, 3.83, 7.84], "N68": [7.91, 10.45, 6.8], "N78": [9.57, 8.72, 8.39], "N82": [7.1, 10.07, 4.3], "N83": [6.85, 5.22, 6.17], "N84": [10.28, 9.39, 5.21], "N85": [6.3, 4.95, 8.98], "N89": [6.31, 2.64, 4.23], "N90": [2.45, 5.94, 5.82], "N92": [6.74, 7.77, 8.86], "N102": [6.66, 0.9, 9.66], "B108": [7.42, 9.57, 5.56]}}]}